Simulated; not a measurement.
{"formula": "YBiO4", "space_group": "P2/c", "property": "Bader charges", "method": {"name": "r²SCAN, with Bader's analysis of the density", "program": "our DFT code", "known_error": "In our tests on over 100 crystals, our DFT code's and VASP's mean charges of an element differed by 0.01 e in the median, and by about 0.3 e at most, in perchlorates, where our DFT code's match a calculation with all the electrons."}, "notes": ["A Bader charge is not an oxidation state: in a salt it's usually smaller, and in an alloy it also counts how the atoms share the space.", "Our own script averages the atoms' charges, and gives any maximum of the density on a bond between two like atoms of a non-metal or metalloid to those atoms.", "The values leave out spin–orbit coupling.", "The remaining notes are on the crystal's structure and ground state.", "The gap in r²SCAN is typically 20 to 30% too narrow, by our tests."], "values": {"mean_charges_e": {"Y": 2.3, "Bi": 2.56, "O": -1.21}, "mean_basin_volumes_Å3": {"Y": 12.0, "Bi": 13.2, "O": 13.4}}, "structure": {"cell": {"a": 5.251, "b": 5.509, "c": 5.469, "beta": 94.39}, "sites": [["Y", "2e", 0, 0.2341, 0.25], ["Bi", "2f", 0.5, 0.7147, 0.25], ["O", "4g", 0.2442, 0.0593, 0.5709], ["O", "4g", 0.2529, 0.4508, 0.9779]], "relaxed_in": "r²SCAN", "starting_structure": "a calculated one, made by putting other elements into a structure from the Materials Project or the Crystallography Open Database and relaxing it with the learned potential PET-OMat"}, "ground_state": {"method": "r²SCAN", "program": "our DFT code", "energy_above_hull_meV_per_atom": 0, "magnetic_order": "none"}, "run_times": {"this_property": ["Our DFT code, r²SCAN single point with Bader charges (12 atoms, 250 k-points): 21 s on 4 vCPUs (AMD EPYC)."]}}